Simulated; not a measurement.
{"formula": "Zr10CoBi6", "space_group": "P-31m", "property": "a calculation that gave no result", "of": {"calculation": "a calculation of field gradients", "settings": {"element": "Bi", "spin_orbit": false}}, "method": {"name": "a calculation of field gradients, for the crystal as relaxed in r²SCAN", "program": "dft"}, "notes": ["The remaining notes are on the crystal's structure and ground state.", "r²SCAN puts the magnetic metals Cr, Fe and Co too low in energy beside many of their compounds, so one that has been made can seem unstable, most of all where that element is among its competing phases."], "caution": "The crystal's structure or ground state is in some doubt; see the notes after the results.", "structure": {"cell": {"a": 8.713, "c": 5.93}, "sites": [["Zr", "2c", "1/3", "2/3", 0], ["Zr", "2d", "1/3", "2/3", 0.5], ["Zr", "6k", 0.241, 0, 0.2384], ["Co", "1a", 0, 0, 0], ["Bi", "6k", 0.3928, 0, 0.749]], "relaxed_in": "r²SCAN", "starting_structure": "a guess, made by putting other elements into another crystal's structure, and relaxing or resizing it with learned potentials"}, "ground_state": {"method": "r²SCAN", "program": "dft", "energy_above_hull_meV_per_atom": 18, "magnetic_order": "antiferromagnetic", "kind_of_order_is_decided_in_this_method": false}, "notes_on_the_results": {"notes": ["The electrons settled in another state when they were calculated again.", "The remaining notes are on the crystal's structure and ground state.", "The magnetic order is undecided, since the lowest states are too close to rank with confidence. DFT often gives a metal weak moments that the real one lacks, so this one's may not be real."]}, "run_times": {"this_calculation": ["r²SCAN single point with electric field gradients (34 atoms, 144 k-points, spin-polarised, 800 eV cutoff): 27 min on 32 vCPUs (AMD EPYC).", "r²SCAN single point with electric field gradients, 2 runs (34 atoms, 80 k-points, spin-polarised, 800 eV cutoff): 25 to 30 min each on 16 vCPUs (AMD EPYC).", "Together these used 29 vCPU-hours."]}}